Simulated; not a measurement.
{"material": "Sr(111) on N-ended Ti₃AlN(111) (antiperovskite structure)", "family": "metal films on conducting carbides and nitrides", "design": {"metal": "Sr(111)", "substrate": "Ti3AlN(111):N"}, "interface": "Sr(111) on N-ended Ti₃AlN(111) (antiperovskite structure)", "metal_structure": "fcc", "model": "A clean film on a clean face, at 0 K. It is strained to a common cell with at least six of its atoms to a layer, and never to a smaller one or a multiple of that, even where the two lattices match, so it usually meets the face at many different sites. The work of adhesion is the work to part them, or twice the metal's surface energy if that is less. The contact angle follows from it by the Young–Dupré equation.", "method": "r²SCAN+rVV10 with PAW at 450 eV, in the DFT code. The learned potential PET-MAD searched for the face's reconstruction and the film's placing, and DFT relaxed the lowest that it found, with the ceramic's lower half held and the film's outer layers rigid. There is no dipole correction. Each material's crystal and surface energy, and an insulator's band edges, were calculated once beforehand, and aren't among this design's timed runs.", "check_against_measurements": {"summary": "The work of adhesion was compared with published wetting, mostly read at second hand (Samsonov 1980, Xiao 1996, Nicholas 1998, Frage 2002, and others). Nearly all is of liquid drops, whose works were divided by 0.78, the median ratio of the liquids' measured tensions to the calculated surface energies. Only six pairs on these crystals were scored, too few for a verdict. Changes between Ag, Cu, Co and Ni on TiN were 0.89 J/m² off, against 1.68 for predicting none. The one change of substrate was 2.7 J/m² off, against a single doubtful angle for Co on ZrN, so the least change is supported only for a change of metal. On TiN and TiC, Ag, Cu, Co and Sn came out 0.5 to 1.2 J/m² too high. Pairs that reacted in the laboratory or were disputed were left out, though some are allowed here, such as Co on TiC. The angle was not scored, and the height is unchecked. Those six are all on the rock salt structure. Two that were found later, Cu on Mo₂C and Ag on Ti₂SnC, were missed by 0.1 and 0.2 J/m². The second was calculated to wet fully, so its value is just twice silver's surface energy. The other structures are unchecked, as are films of Sb, Bi and compounds.", "properties": {"work of adhesion": {"bar": "missed, with an error in a change of 1.30 J/m² where at most 0.45 was allowed, on 4 independent changes where 8 were needed", "least_change_taken_as_resolved": "1.5 J/m²"}}}, "warnings": ["This face's ending names its highest atoms, or an ionic crystal's highest cation, which needn't make up its whole outer plane."], "work_of_adhesion_J_per_m2": 0.86, "work_to_part_J_per_m2": 1.84, "work_to_part_before_sides_relax_J_per_m2": 2.08, "work_to_part_by_PET_MAD_J_per_m2": 1.61, "given_back_as_sides_relax_J_per_m2": {"film": 0.06, "ceramic": 0.18}, "contact_angle_degrees": 0, "metal_surface_energy_J_per_m2": 0.43, "ceramic_surface_energy_mean_of_both_faces_J_per_m2": 2.46, "first_layer_above_highest_ceramic_atom_angstrom": 1.9, "first_layer_to_nearest_ceramic_atom": {"Sr–Ti": {"least_angstrom": 3.1, "mean_angstrom": 3.27, "film_atoms": 7, "film_atoms_near_the_least": 6, "near_means_within_angstrom": 0.35}, "Sr–Al": {"least_angstrom": 3.29, "mean_angstrom": 3.74, "film_atoms": 7, "film_atoms_near_the_least": 3, "near_means_within_angstrom": 0.35}, "Sr–N": {"least_angstrom": 2.4, "mean_angstrom": 2.67, "film_atoms": 7, "film_atoms_near_the_least": 7, "near_means_within_angstrom": 0.35}}, "in_the_top_angstrom_of_a_cell_of_the_bare_face": "1 N, 3 Ti and 1 Al", "area_angstrom2": 116.7, "film_principal_strains": [0.0231, 0.0231], "angle_as_laid_between_film_shortest_in_plane_bond_and_face_shortest_repeat_degrees": 19.1, "k_mesh": [3, 3, 1], "crystals": ["Ti₃AlN is indexed in Pm-3m, with a = 4.105 Å, as DFT relaxed it. It started from the Materials Project's entry mp-10675, which PET-MAD relaxed first."], "structure_relaxed_by_PET_MAD": {"cell_angstrom": [[11.61, 0.0, 0.0], [5.805, 10.054, 0.0], [0.0, 0.0, 31.951]], "elements": ["Ti", "Ti", "Ti", "Ti", "Ti", "Ti", "Ti", "Ti", "Ti", "Ti", "Ti", "Ti", "Al", "Al", "Al", "Al", "N", "N", "N", "N", "Ti", "Ti", "Ti", "Ti", "Ti", "Ti", "Ti", "Ti", "Ti", "Ti", "Ti", "Ti", "Al", "Al", "Al", "Al", "N", "N", "N", "N", "Ti", "Ti", "Ti", "Ti", "Ti", "Ti", "Ti", "Ti", "Ti", "Ti", "Ti", "Ti", "Al", "Al", "Al", "Al", "N", "N", "N", "N", "Ti", "Ti", "Ti", "Ti", "Ti", "Ti", "Ti", "Ti", "Ti", "Ti", "Ti", "Ti", "Al", "Al", "Al", "Al", "N", "N", "N", "N", "Sr", "Sr", "Sr", "Sr", "Sr", "Sr", "Sr", "Sr", "Sr", "Sr", "Sr", "Sr", "Sr", "Sr", "Sr", "Sr", "Sr", "Sr", "Sr", "Sr", "Sr", "Sr", "Sr", "Sr", "Sr", "Sr", "Sr", "Sr"], "positions_angstrom": [[5.802, 1.67, 5.724], [8.704, 6.698, 5.724], [11.606, 1.67, 5.724], [14.509, 6.698, 5.724], [7.253, 4.186, 5.719], [10.156, 9.213, 5.719], [13.058, 4.186, 5.719], [15.961, 9.213, 5.719], [4.349, 4.186, 5.721], [7.252, 9.213, 5.721], [10.154, 4.186, 5.721], [13.057, 9.213, 5.721], [2.9, 1.672, 5.5], [5.802, 6.699, 5.5], [8.705, 1.672, 5.5], [11.607, 6.699, 5.5], [5.803, 3.35, 6.836], [8.706, 8.377, 6.836], [11.608, 3.35, 6.836], [14.511, 8.377, 6.836], [2.902, 0.004, 8.025], [5.804, 5.032, 8.025], [8.706, 0.004, 8.025], [11.609, 5.032, 8.025], [4.348, 2.51, 8.024], [7.251, 7.537, 8.024], [10.153, 2.51, 8.024], [13.056, 7.537, 8.024], [1.455, 2.509, 8.024], [4.358, 7.536, 8.024], [7.26, 2.509, 8.024], [10.162, 7.536, 8.024], [17.413, 10.053, 7.974], [14.511, 5.026, 7.974], [11.608, 10.053, 7.974], [8.706, 5.026, 7.974], [2.902, 1.676, 9.207], [5.805, 6.703, 9.207], [8.707, 1.676, 9.207], [11.61, 6.703, 9.207], [2.903, 3.344, 10.41], [5.782, 8.379, 10.4], [8.697, 3.38, 10.372], [11.651, 8.384, 10.383], [1.46, 0.806, 10.396], [4.336, 5.829, 10.374], [7.255, 0.838, 10.402], [10.137, 5.892, 10.389], [4.381, 0.831, 10.376], [7.249, 5.859, 10.406], [10.176, 0.85, 10.392], [13.048, 5.829, 10.384], [5.807, 3.349, 10.399], [8.695, 8.372, 10.368], [11.621, 3.338, 10.375], [14.521, 8.39, 10.375], [17.413, 10.052, 11.633], [14.483, 5.01, 11.623], [11.637, 10.042, 11.622], [8.704, 5.056, 11.623], [5.792, 1.585, 12.907], [8.734, 6.641, 12.945], [11.593, 1.638, 12.875], [14.514, 6.761, 12.692], [7.337, 4.206, 12.899], [10.109, 9.162, 12.671], [13.085, 4.249, 12.942], [16.011, 9.212, 12.884], [4.285, 4.232, 12.889], [7.238, 9.25, 12.869], [10.21, 4.156, 12.69], [12.998, 9.206, 12.934], [2.92, 1.668, 12.707], [5.795, 6.682, 12.696], [8.705, 1.688, 12.676], [11.61, 6.703, 12.782], [5.804, 3.346, 13.749], [8.674, 8.372, 13.91], [11.616, 3.328, 13.913], [14.526, 8.41, 13.914], [18.953, 12.183, 15.735], [14.795, 10.44, 15.699], [22.129, 9.104, 15.679], [18.384, 7.731, 15.718], [19.909, 16.558, 15.705], [27.527, 14.745, 15.692], [23.186, 13.488, 16.125], [21.473, 11.564, 19.492], [17.379, 10.138, 19.398], [13.199, 8.732, 19.453], [20.709, 7.237, 19.449], [22.348, 15.932, 19.496], [18.236, 14.475, 19.47], [25.717, 13.022, 19.488], [23.992, 11.151, 22.949], [19.846, 9.714, 22.949], [15.699, 8.278, 22.949], [11.553, 6.842, 22.949], [24.821, 15.46, 22.949], [20.675, 14.023, 22.949], [16.528, 12.587, 22.949], [19.016, 12.108, 26.451], [14.87, 10.672, 26.451], [22.333, 9.236, 26.451], [18.187, 7.799, 26.451], [19.846, 16.417, 26.451], [27.309, 14.981, 26.451], [23.163, 13.545, 26.451]]}, "structure_relaxed_by_DFT": {"cell_angstrom": [[11.61, 0.0, 0.0], [5.805, 10.054, 0.0], [0.0, 0.0, 31.951]], "elements": ["Ti", "Ti", "Ti", "Ti", "Ti", "Ti", "Ti", "Ti", "Ti", "Ti", "Ti", "Ti", "Al", "Al", "Al", "Al", "N", "N", "N", "N", "Ti", "Ti", "Ti", "Ti", "Ti", "Ti", "Ti", "Ti", "Ti", "Ti", "Ti", "Ti", "Al", "Al", "Al", "Al", "N", "N", "N", "N", "Ti", "Ti", "Ti", "Ti", "Ti", "Ti", "Ti", "Ti", "Ti", "Ti", "Ti", "Ti", "Al", "Al", "Al", "Al", "N", "N", "N", "N", "Ti", "Ti", "Ti", "Ti", "Ti", "Ti", "Ti", "Ti", "Ti", "Ti", "Ti", "Ti", "Al", "Al", "Al", "Al", "N", "N", "N", "N", "Sr", "Sr", "Sr", "Sr", "Sr", "Sr", "Sr", "Sr", "Sr", "Sr", "Sr", "Sr", "Sr", "Sr", "Sr", "Sr", "Sr", "Sr", "Sr", "Sr", "Sr", "Sr", "Sr", "Sr", "Sr", "Sr", "Sr", "Sr"], "positions_angstrom": [[5.802, 1.67, 5.724], [8.704, 6.698, 5.724], [11.606, 1.67, 5.724], [14.509, 6.698, 5.724], [7.253, 4.186, 5.719], [10.156, 9.213, 5.719], [13.058, 4.186, 5.719], [15.961, 9.213, 5.719], [4.349, 4.186, 5.721], [7.252, 9.213, 5.721], [10.154, 4.186, 5.721], [13.057, 9.213, 5.721], [2.9, 1.672, 5.5], [5.802, 6.699, 5.5], [8.705, 1.672, 5.5], [11.607, 6.699, 5.5], [5.803, 3.35, 6.836], [8.706, 8.377, 6.836], [11.608, 3.35, 6.836], [14.511, 8.377, 6.836], [2.902, 0.004, 8.025], [5.804, 5.032, 8.025], [8.706, 0.004, 8.025], [11.609, 5.032, 8.025], [4.348, 2.51, 8.024], [7.251, 7.537, 8.024], [10.153, 2.51, 8.024], [13.056, 7.537, 8.024], [1.455, 2.509, 8.024], [4.358, 7.536, 8.024], [7.26, 2.509, 8.024], [10.162, 7.536, 8.024], [17.413, 10.053, 7.974], [14.511, 5.026, 7.974], [11.608, 10.053, 7.974], [8.706, 5.026, 7.974], [2.902, 1.676, 9.207], [5.805, 6.703, 9.207], [8.707, 1.676, 9.207], [11.61, 6.703, 9.207], [2.905, 3.333, 10.405], [5.772, 8.385, 10.383], [8.702, 3.386, 10.355], [11.638, 8.386, 10.372], [1.453, 0.81, 10.379], [4.329, 5.842, 10.358], [7.266, 0.86, 10.408], [10.142, 5.891, 10.381], [4.379, 0.826, 10.36], [7.234, 5.869, 10.408], [10.175, 0.859, 10.383], [13.052, 5.844, 10.374], [5.802, 3.352, 10.419], [8.696, 8.375, 10.398], [11.616, 3.348, 10.398], [14.511, 8.389, 10.397], [17.41, 10.056, 11.621], [14.481, 5.01, 11.606], [11.637, 10.042, 11.605], [8.701, 5.064, 11.607], [5.772, 1.61, 12.824], [8.729, 6.668, 12.877], [11.591, 1.656, 12.816], [14.516, 6.738, 12.664], [7.311, 4.197, 12.809], [10.131, 9.197, 12.665], [13.065, 4.239, 12.864], [15.986, 9.221, 12.819], [4.302, 4.238, 12.818], [7.241, 9.242, 12.811], [10.175, 4.17, 12.669], [13.013, 9.211, 12.87], [2.902, 1.67, 12.688], [5.79, 6.7, 12.695], [8.705, 1.692, 12.686], [11.607, 6.707, 12.814], [5.797, 3.352, 13.665], [8.69, 8.387, 13.852], [11.61, 3.346, 13.854], [14.515, 8.395, 13.853], [18.999, 12.167, 15.679], [14.8, 10.427, 15.681], [22.111, 9.042, 15.74], [18.398, 7.68, 15.685], [19.924, 16.588, 15.73], [27.575, 14.693, 15.732], [23.198, 13.47, 16.062], [21.469, 11.538, 19.42], [17.373, 10.136, 19.303], [13.176, 8.75, 19.377], [20.686, 7.212, 19.385], [22.335, 15.946, 19.427], [18.258, 14.478, 19.389], [25.731, 13.003, 19.42], [23.997, 11.145, 22.9], [19.85, 9.708, 22.9], [15.704, 8.272, 22.9], [11.558, 6.836, 22.9], [24.826, 15.454, 22.9], [20.68, 14.017, 22.9], [16.533, 12.581, 22.9], [19.021, 12.102, 26.402], [14.875, 10.666, 26.402], [22.338, 9.23, 26.402], [18.192, 7.793, 26.402], [19.85, 16.411, 26.402], [27.314, 14.975, 26.402], [23.167, 13.539, 26.402]]}, "work_of_adhesion_is_capped": "The calculated work to part is larger than the metal's own work of cohesion, so the work of adhesion is the latter. The work to part is the interface's, and a margin of under about 0.1 J/m² doesn't settle which would break first.", "run_times": ["search of a film's placings with PET-MAD (108 atoms): 150 s on 16 vCPUs (AMD EPYC).", "r²SCAN+rVV10 relaxation of a slab, 5 runs (28 to 108 atoms): 32 to 619 s each on 16 vCPUs (Intel Xeon)."]}